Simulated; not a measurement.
{"formula": "Rb3MoF7", "space_group": "Cm", "property": "effective masses", "method": {"name": "r²SCAN+U without spin–orbit coupling or phonons, as the bare bands' conductivity masses, averaged over each edge's carriers at 300 K", "program": "The DFT code and BoltzTraP2 26.3.1"}, "notes": ["A carrier's mass is the harmonic mean over directions.", "The distance to the next band is the least at one k-point, among the states within 0.1 eV of the edge.", "A density-of-states mass is that of one band with both spins which would hold as many carriers.", "The moments are held in their order, which a real crystal may have lost at 300 K. Another order, even of nearly the same energy, can halve or double a heavy mass.", "Values are capped at 50 mₑ. A heavier mass is only rough, and the interpolation's noise can make it far too light.", "These masses can depend strongly on the U, and with the same U two codes differed by a quarter in one of our tests. Real carriers in such a crystal may hop as small polarons, which are left out.", "Coordinates of k are in the reciprocal axes of the conventional cell.", "The remaining notes are on the crystal's structure and ground state.", "The gap in r²SCAN+U may be too narrow, but a U on Mo or W can also open a gap in a crystal that is really a metal.", "r²SCAN+U can choose the wrong magnetic order, or give one to a crystal that really has none."], "caution": "Some of these results are doubtful; see the notes after them.", "values": {"electron_mass_mₑ": 9.3, "electron_masses_by_direction_mₑ": {"along b": 3.8, "at 8° from the normal to the ab plane": 19, "at 8° from a": "over 50"}, "electron_density_of_states_mass_mₑ": 11, "effective_density_of_conduction_states_at_300_K_per_cm3": 9.3e+20, "conduction_bottom_at": "zone-boundary point k = (0.5, 0.5, 0)", "distance_to_the_next_conduction_band_of_its_spin_eV": 0.04, "distance_to_the_conduction_bottom_of_the_other_spin_eV": 0.38, "hole_mass_mₑ": "over 50", "hole_masses_by_direction_mₑ": {"at 7° from [10−1]": 42, "along b": "over 50", "at 21° from the normal to the bc plane": "over 50"}, "hole_density_of_states_mass_mₑ": 27, "effective_density_of_valence_states_at_300_K_per_cm3": 3.4e+21, "valence_top_at": "zone-boundary point k = (0, 0, 0.5)", "distance_to_the_next_valence_band_of_its_spin_eV": 0.0, "distance_to_the_valence_top_of_the_other_spin_eV": 1.81}, "structure": {"cell": {"a": 9.345, "b": 9.463, "c": 6.321, "beta": 134.06}, "sites": [["Rb", "2a", 0, 0, 0], ["Rb", "4b", 0.0379, 0.2588, 0.5596], ["Mo", "2a", 0.5183, 0, 1.0517], ["F", "2a", 0.2533, 0, 0.6224], ["F", "2a", 0.3569, 0, 0.1589], ["F", "2a", 0.6821, 0, 0.9479], ["F", "4b", 0.2233, 0.3766, 0.405], ["F", "4b", 0.447, 0.2044, 0.9232]], "relaxed_in": "r²SCAN+U (U = 2.7 eV on Mo)", "starting_structure": "a calculated one from the Alexandria database"}, "ground_state": {"method": "r²SCAN+U", "program": "dft", "energy_above_hull_meV_per_atom": 0, "magnetic_order": "ferromagnetic", "kind_of_order_is_decided_in_this_method": false}, "notes_on_the_results": {"notes": ["Electrons, whose edge lies at the zone-boundary point k = (0.5, 0.5, 0): 3.77 mₑ along b, 18.6 at 8° from the normal to the ab plane and 220 at 8° from a, with a harmonic mean of 9.27. Their density-of-states mass, that of one band with both spins which would hold as many carriers as all their valleys do, is 11.1 mₑ. At the edge's own wavevector, the next band of its spin lies 0.22 eV higher. Among the states within 0.1 eV of the edge, that vertical distance falls to about 0.04 eV. The other spin's edge lies about 0.38 eV higher.", "Holes, whose edge lies at the zone-boundary point k = (0, 0, 0.5): 41.9 mₑ at 7° from [10−1], 93 along b and 100 at 21° from the normal to the bc plane, with a harmonic mean of 68. Their density-of-states mass, that of one band with both spins which would hold as many carriers as all their valleys do, is 26.6 mₑ. At the edge's own wavevector, the next band of its spin lies 0.13 eV lower. Among the states within 0.1 eV of the edge, that vertical distance falls to zero. The other spin's edge lies about 1.81 eV lower.", "HSE06 puts the conduction bottom at zone-boundary point k = (0, 0, 0.5), so the electrons' masses may differ from these.", "The remaining notes are on the crystal's structure and ground state.", "The crystal's relaxation moved far from the starting structure.", "The magnetic order is undecided, since the lowest states are too close to rank with confidence.", "The gap depends on the order: in r²SCAN+U and on the same k-points, another state, with opposed spins and no net moment, has a gap that is 0.07 eV wider."], "on_the_method": {"known_error": "We have no test on magnets or on bands as narrow as its electrons' and holes', whose masses depend strongly on the functional and the U, and whose real carriers often hop as small polarons."}}, "run_times": {"this_property": ["r²SCAN+U single point with band energies, 5 runs (11 atoms, 192 k-points, spin-polarised): from 34 s (bands at 100 k-points) to 69 s (bands at 320 k-points) on 16 vCPUs, summing to 4.0 min.", "BoltzTraP2, band interpolation and Boltzmann transport (11 atoms, 6 bands, 440 irreducible k-points): 11 s on 4 vCPUs (AMD EPYC).", "Together these used 64 vCPU-minutes."]}}